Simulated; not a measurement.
{"step": "PF3* → PF2* + F*", "face": "Rh(111)", "about": "Part of a network of reactions for the thermal atomic layer deposition of Rh on itself. The slab was cut from the crystal at rev-vdW-DF2's lattice (a = 3.811 Å), and is 6.6 Å thick, with its lowest 50% of atoms held. In rev-vdW-DF2's tests of this slab with Cl, CO and an adatom, a finer k-mesh than the energies' moved an energy of adsorption by up to 0.01 eV (0.6%), a wider cell (where the site was the same) by 0.04 eV (2.1%), and more held layers by 0.06 eV (3.0%), where the percentages are of those energies' mean size. The clean slab has no moment in rev-vdW-DF2, but r²SCAN+rVV10 has a magnetic state that is 3 meV an atom lower, which isn't used.", "method": "Plane-wave PAW DFT in our DFT code. rev-vdW-DF2 made the structures and vibrations, from starts that learned potentials proposed, and r²SCAN+rVV10, optB88-vdW and RPBE are single points on those structures. optB88-vdW is close kin to rev-vdW-DF2, so their agreement shows little, and RPBE has no dispersion, so it binds large fragments too weakly. A star marks what is adsorbed. Each fragment is alone in its cell on a clean face, where a film that grows is crowded and rough. Energies are electronic, with no zero-point energy unless they say so. The slab is Rh64, with its lowest 32 atoms held, in a cell of 1.01 nm² by 22.5 Å, with a dipole correction. Its k-mesh is 2×2 shifted for structures and 3×3 shifted for energies, which are extrapolated from a Gaussian smearing of 0.2 eV. Each energy had a search for lower electronic states. rev-vdW-DF2's also tested for a magnet, and the other methods have spin only where it found one. Wavenumbers are with the slab held still, so by the reduced mass the stretch of a bond to one of its atoms is too low, by up to about half where that atom is much the lighter. Reactants and products are each at their lowest found, and apart, from runs that aren't among those timed here. Free molecules and solids were relaxed in rev-vdW-DF2 too, in cells and meshes of their own, and each method has one cutoff for them and the slab. Atoms count as bonded within 1.22 times the sum of their covalent radii plus 0.1 Å, and hollows of different stacking aren't told apart.", "search": "The learned potential PET-MAD began 18 scans and 40 guesses with the bonds half made, and refined the lowest, which it also tried at 24 other places. Another learned potential climbed from 32 copies of the lowest tops. DFT tried 4 of the lowest paths, and a lower one may exist. Moves between sites and conformers are taken to be faster than the step. One calculator jumped between all these structures, which is the likely cause of any warning on its trajectory's energy.", "known_errors": ["Against 15 barriers of small molecules on Ru, Rh, Ir and NiAl, derived from measurements (three are those of functionals that match molecular beams, one of them RPBE), the mean absolute error was 0.41 eV (46% of the mean size) in rev-vdW-DF2, 0.50 (55%) in r²SCAN+rVV10, 0.35 (39%) in optB88-vdW and 0.16 (18%) in RPBE. On average rev-vdW-DF2 put the 7 from the gas 0.56 eV (77%) too low, the 5 splittings on the surface 0.29 eV (31%) too low and the 3 recombinations 0.28 eV (22%) too high. In rev-vdW-DF2, 29 differences between them of over 0.2 eV (0.87 on average) were 58% off, and 86% had the right sign. So rev-vdW-DF2 missed our pass mark (0.2 eV and 25%, with differences under 50% off and 85% right in sign). RPBE met it. Trends between faces are barely tested. No measured case had a halogen, a precursor or a large ligand, or was on Mo or a silicide.", "A random 162 steps were searched again on PET-MAD alone, about three times as hard and from another seed. In rev-vdW-DF2 its top was over 0.1 eV lower (about 14% of a typical barrier) in 24, and that much higher in 11. Only 10 of the lower ones were converged saddles that lead to the products, and those were at most 0.5 eV lower.", "As a test of the program alone, VASP made r²SCAN+rVV10 single points on the same structures for 1099 steps of smaller fragments without spin. Its barriers differed from our DFT code's by a mean 0.004 eV (0.6% of their mean size), and by at most 0.03."], "outcome": "The top is a saddle that was converged on DFT's forces, with a negative curvature along its mode. DFT relaxations from its two sides gave the structures before and after it. Those could stop at 0.05 eV/Å, so either may be a shelf and no true minimum.", "top_above_the_reactants_eV": {"rev-vdW-DF2": 1.0, "r²SCAN+rVV10": 1.05, "optB88-vdW": 1.03, "RPBE": 1.19, "range": "0.19 eV, 18% of their mean size (0.05 eV without RPBE)"}, "top_above_the_free_molecule_eV": {"rev-vdW-DF2": -0.81, "r²SCAN+rVV10": -1.23, "optB88-vdW": -0.78, "RPBE": -0.01, "range": "1.22 eV, 172% of their mean size (0.45 eV without RPBE)", "signs": "too near zero to tell"}, "reaction_energy_eV": {"rev-vdW-DF2": 0.43, "r²SCAN+rVV10": 0.32, "optB88-vdW": 0.46, "RPBE": 0.61, "range": "0.29 eV, 64% of their mean size (0.14 eV without RPBE)", "signs": "agree"}, "rates": {"about": "By transition-state theory, at kT/h over the highest in free energy of the top and the two sides, with no tunnelling, diffusion or count of equivalent paths. Where two fragments meet, a constant is per site, and is to be multiplied by both coverages. The adsorbate's atoms vibrate harmonically on a rigid slab, with imaginary modes and those under 50 cm⁻¹ raised to that, which understates the entropy of what is loosely bound.", "°C": [200, 300, 400], "forward": {"rev-vdW-DF2_zero_point_change_to_the_top_eV": -0.06, "rev-vdW-DF2_prefactor_over_the_top_at_300_°C_per_s": "3.9e+12", "log10_rate_constant_per_s": {"rev-vdW-DF2": [2.5, 4.4, 5.6], "r²SCAN+rVV10": [2.0, 3.9, 5.3], "optB88-vdW": [2.2, 4.1, 5.4], "RPBE": [0.5, 2.7, 4.2], "range": [2.0, 1.7, 1.4], "range_without_RPBE": [0.5, 0.5, 0.3]}}, "backward": {"rev-vdW-DF2_zero_point_change_to_the_top_eV": -0.01, "rev-vdW-DF2_prefactor_over_the_top_at_300_°C_per_s": "2.8e+12", "log10_rate_constant_per_s": {"rev-vdW-DF2": [6.4, 7.5, 8.3], "r²SCAN+rVV10": [4.8, 6.2, 7.1], "optB88-vdW": [6.5, 7.6, 8.3], "RPBE": [6.4, 7.5, 8.2], "range": [1.7, 1.4, 1.2], "range_without_RPBE": [1.7, 1.4, 1.2]}}, "from_the_gas": {"about": "Of an ideal gas that is trapped at every collision, and then either leaves or takes this step, on 15 sites a nm².", "collisions_per_site_and_s_at_10_Pa": [8600.0, 7800.0, 7200.0], "log10_chance_per_collision": {"rev-vdW-DF2": [0.0, 0.0, 0.0], "r²SCAN+rVV10": [0.0, 0.0, 0.0], "optB88-vdW": [0.0, 0.0, 0.0], "RPBE": [-4.2, -4.1, -3.9], "range": [4.2, 4.1, 3.9], "range_without_RPBE": [0.0, 0.0, 0.0]}}}, "in_rev-vdW-DF2": {"apart": {"PF3*": "P to 1 Rh", "F*": "F to 3 Rh", "PF2*": "P to 3 Rh"}, "along_the_path": {"before": {"eV_against_the_top_on_the_structures_mesh": -0.69, "parting_P2–F4_Å": 1.61, "bonded": "P to 3 Rh"}, "top": {"eV_against_the_top_on_the_structures_mesh": 0.0, "parting_P2–F4_Å": 2.23, "bonded": "P to 3 Rh; F to 1 Rh"}, "after": {"eV_against_the_top_on_the_structures_mesh": -0.58, "parting_P2–F4_Å": 4.75, "bonded": "P to 3 Rh; F to 3 Rh"}}, "at_the_top": {"bonds_to_the_slab_Å": {"P2–Rh(s)": [2.3, 2.33, 2.34], "F4–Rh(s)": [2.12]}, "own_bonds_Å": {"F1–P2": 1.6, "P2–F3": 1.6, "P2–F4": 2.23}, "bader_charge_e": -0.37, "bader_charges_e": {"F1": -0.78, "P2": 1.8, "F3": -0.78, "F4": -0.62}, "work_function_eV": {"clean": 5.43, "with_it": 5.99}, "d_band_centre_of_the_bonded_atoms_when_clean_eV": -1.77, "largest_move_of_a_slab_atom_Å": 0.15, "wavenumbers_cm-1": "192i 74 100 110 129 160 223 228 358 441 747 784", "structure_Å": "F1 0.00 0.00 2.85; P2 -0.50 1.04 1.74; F3 -1.14 2.00 2.84; F4 1.41 2.15 2.06; Rh(s) -1.95 0.21 0.15; Rh(s) 0.80 0.17 0.01; Rh(s) -0.62 2.61 0.01; Rh(s) 2.10 2.55 0.09"}}, "notes": ["No barrier was sought between the gas and its adsorbed state."], "run_times": ["a search for a fragment's poses with the learned potential PET-MAD (68 atoms): 585 s on 16 vCPUs (AMD EPYC).", "a search for a step's saddles with the learned potential PET-MAD (68 atoms): 536 s on 16 vCPUs (AMD EPYC).", "rev-vdW-DF2 search for a saddle and its ends in our DFT code, with the learned potential PET-MAD choosing the steps, 2 runs (68 atoms): 748 to 855 s each on 16 vCPUs (AMD EPYC).", "rev-vdW-DF2 relaxation of a slab in our DFT code (64 atoms): 27 s on 16 vCPUs (AMD EPYC).", "rev-vdW-DF2 single point on a slab in our DFT code, with a search for lower electronic states, 3 runs (64 to 68 atoms): 21 to 421 s each on 16 vCPUs (AMD EPYC).", "r²SCAN+rVV10 single point on a slab in our DFT code, with a search for lower electronic states, 2 runs (64 to 68 atoms): 103 to 177 s each on 16 vCPUs (AMD EPYC).", "optB88-vdW single point on a slab in our DFT code, with a search for lower electronic states, 2 runs (64 to 68 atoms): 43 to 75 s each on 16 vCPUs (AMD EPYC).", "RPBE single point on a slab in our DFT code, with a search for lower electronic states, 2 runs (64 to 68 atoms): 26 to 105 s each on 16 vCPUs (AMD EPYC, Intel Xeon).", "searches for saddles and their ends with a learned potential, and not DFT (68 atoms): 5 s on one shared H100.", "rev-vdW-DF2 force constants of an adsorbate by finite differences in our DFT code (68 atoms): 394 s on 16 vCPUs (AMD EPYC)."]}